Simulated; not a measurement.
{"formula": "Y3Al4Ge2", "space_group": "C2/m", "property": "relaxed structure and formation energy", "method": {"name": "r²SCAN", "program": "dft", "known_error": "On alloys and other crystals with few anions or none in our tests, it missed measured formation enthalpies by 0.05 eV per atom and volumes by 1.5% on average. Its competing phases and elements may have used any of our builds. Put on one zero, their energies agreed within 0.13 meV per atom in nine of ten, but about one magnetic run in fifty ended in another state."}, "notes": ["A learned potential took the relaxation's first steps, and DFT finished it. No distortion of lower symmetry was looked for, except any that an order of spins or orbitals brings, so the crystal may be unstable against one.", "The hull is built from a list of measured and predicted phases of these elements, in the same method. Most of those were relaxed by a learned potential and then loosely by DFT, which in a few left the potential's cell as it was.", "In our tests the cohesive energies of 22 transition metals missed by 0.4 eV per atom on average, and a compound carries its elements' errors in proportion.", "The states at the Fermi level are averaged over about 0.1 eV.", "A label such as Y1 counts that element's sites, in the structure's order.", "The formation energy is relative to hcp Y (ferromagnetic in r²SCAN, unlike the real metal; the moments lower that metal by about 40 meV per Y atom), fcc Al and diamond Ge."], "caution": "Some of these results are doubtful; see the notes after them.", "values": {"formation_energy_eV_per_atom": -0.617, "energy_above_hull_meV_per_atom": 59, "cohesive_energy_eV_per_atom": 4.45, "band_gap_eV": 0.0, "states_at_fermi_level_per_eV_per_atom": 0.29, "unenhanced_sommerfeld_coefficient_mJ_per_K2_per_mol_of_atoms": 0.67, "density_g_per_cm3": 4.52, "volume_Å3_per_atom": 21.22, "magnetic_order": "none", "dimensions_of_bonding": 3, "is_polar": false, "nearest_neighbours_Å": {"Al–Ge": 2.46, "Y–Al": 3.13}, "neighbours": {"Y1": "8 Al (2 at 3.13, 2 at 3.14 and 4 at 3.24 Å) and 4 Ge at 3.20 Å", "Y2": "8 Al at 3.13 to 3.27 Å and 4 Ge (3 at 3.15 and 1 at 3.24 Å)", "Al1": "2 Ge at 2.46 Å, 1 Al at 2.46 Å and 6 Y (3 at 3.13 and 3 at 3.24 Å)", "Al2": "1 Ge at 2.46 Å, 2 Al at 2.46 Å and 6 Y (3 at 3.14, 2 at 3.24 and 1 at 3.27 Å)", "Ge": "3 Al at 2.46 Å and 6 Y (3 at 3.15, 2 at 3.20 and 1 at 3.24 Å)"}, "lowest_mixture_of_other_formulas": [{"formula": "YAlGe", "space_group": "Cmcm", "share_of_atoms": 0.667, "formation_energy_eV_per_atom": -0.724, "structure_is_from": "the Materials Project"}, {"formula": "YAl2", "space_group": "Fd-3m", "share_of_atoms": 0.333, "formation_energy_eV_per_atom": -0.581, "structure_is_from": "the Materials Project"}], "energy_above_that_mixture_meV_per_atom": 59}, "structure": {"cell": {"a": 10.986, "b": 4.239, "c": 8.431, "beta": 103.43}, "sites": [["Y", "2a", 0, 0, 0], ["Y", "4i", 0.3321, 0, 0.3357], ["Al", "4i", 0.0472, 0, 0.3812], ["Al", "4i", 0.2713, 0, 0.9376], ["Ge", "4i", 0.3861, 0, 0.7197]], "relaxed_in": "r²SCAN", "before_relaxation": {"source": "a calculated one from the Alexandria database", "space_group": "C2/m", "cell": {"a": 10.978, "b": 4.272, "c": 8.455, "beta": 104.17}, "sites": [["Y", "2a", 0, 0, 0], ["Y", "4i", 0.3317, 0, 0.3364], ["Al", "4i", 0.0472, 0, 0.3813], ["Al", "4i", 0.2697, 0, 0.9366], ["Ge", "4i", 0.3874, 0, 0.7211]]}}, "notes_on_the_results": {"notes": ["Another structure of this formula, one from Alexandria in space group P-62m, lies 21 meV per atom below the crystal. That structure has a formation energy of −0.638 eV per atom and 20.4 Å³ per atom, and is listed with 9 atoms in its primitive cell. On its own mesh of k-points, that structure's gap is zero in r²SCAN.", "No lower state came from starting with parallel spins."]}, "run_times": {"relaxation_and_ground_state": ["The learned potential PET-MAD, first guess at the structure, which DFT may not use (9 atoms): 17 s on 4 vCPUs (AMD EPYC).", "r²SCAN single point, 2 runs (9 atoms): 11 s (200 k-points, light settings) and 17 s (60 k-points, spin-polarised) on 4 vCPUs (Intel Xeon).", "r²SCAN single point, 3 runs (9 atoms): from 5 s (480 k-points) to 7 s (200 k-points, spin-polarised, light settings) on 16 vCPUs, summing to 19 s.", "r²SCAN relaxation, 2 runs (9 atoms): 6 s (200 k-points, 5 steps) and 14 s (480 k-points, 4 steps) on 16 vCPUs.", "r²SCAN single point with band energies (9 atoms, 240 k-points, bands at 353 k-points): 10 s on 16 vCPUs (AMD EPYC).", "Together these used 16 vCPU-minutes."]}}